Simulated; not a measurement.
{"formula": "MgHgS2", "space_group": "Pna2_1", "property": "electronic permittivity and Born charges", "method": {"name": "HSE06 perturbation theory, with the ions held, on the structure from r²SCAN", "program": "dft", "known_error": "In our tests of HSE06 on 19 crystals without moments, the electronic permittivity was typically 2% from the measured one, and at worst 35% too low."}, "notes": ["The indices and the reflectance, at normal incidence, hold well below the gap and above the vibrations, and the polarisability is by Clausius and Mossotti's relation. A single permittivity is a mean over directions, and the single index and the reflectance follow from the mean electronic permittivity. The principal indices are listed lowest first, and the birefringence is their spread.", "Tensors have x along a and y in the plane of a and b, and a Born tensor is that of the atom at its site's listed position, with a row for each direction of the field. An element's sites are numbered in the structure's order.", "The structure's stability wasn't tested in HSE06.", "The values leave out spin–orbit coupling.", "The remaining notes are on the crystal's structure and ground state.", "The gap in r²SCAN is typically 20 to 30% too narrow, by our tests."], "caution": "Some of these results are doubtful; see the notes after them.", "structure": {"cell": {"a": 7.107, "b": 8.167, "c": 6.687}, "sites": [["Mg", "4a", 0.0837, 0.1247, 0], ["Hg", "4a", 0.0874, 0.624, 0.0017], ["S", "4a", 0.0745, 0.1175, 0.3661], ["S", "4a", 0.0894, 0.6334, 0.3859]], "relaxed_in": "r²SCAN", "starting_structure": "a calculated one from the Alexandria database"}, "values": {"electronic_permittivity": 5.15, "refractive_index": 2.27, "principal_refractive_indices": [2.26, 2.261, 2.285], "birefringence": 0.025, "reflectance_below_the_gap": 0.151, "electronic_polarisability_Å3_per_formula_unit": 13.4, "electronic_permittivity_tensor": [[5.11, 0, 0], [0, 5.11, 0], [0, 0, 5.22]], "born_charges_e": [{"site": "Mg", "mean": 1.96, "tensor": [[1.9, 0.28, 0.11], [-0.15, 1.99, 0.25], [-0.14, -0.25, 1.99]]}, {"site": "Hg", "mean": 2.46, "tensor": [[2.48, -0.28, -0.11], [0.17, 2.37, -0.24], [0.14, 0.27, 2.54]]}, {"site": "S1", "mean": -2.23, "tensor": [[-2.32, 0, -0.07], [0.14, -2.18, -0.1], [-0.01, -0.08, -2.18]]}, {"site": "S2", "mean": -2.19, "tensor": [[-2.05, 0.01, 0.05], [-0.18, -2.18, 0.05], [0.03, 0.05, -2.35]]}]}, "ground_state": {"method": "r²SCAN", "program": "dft", "energy_above_hull_meV_per_atom": 35, "magnetic_order": "none"}, "notes_on_the_results": {"notes": ["Those differ slightly, which adds to the error of any difference between the runs, and can by itself fail a check.", "The field's k-mesh was a little too coarse. So HSE06's response is corrected by two thirds of the change that r²SCAN shows from that mesh to a converged one, since HSE06's electronic permittivity changed by about that share in our tests. Uncorrected, the mean electronic permittivity is 5.11."]}, "run_times": {"this_property": ["HSE06 single point (16 atoms, 3×3×3 k-mesh): 29 s on 16 vCPUs (AMD EPYC).", "HSE06 DFPT permittivity and Born charges with their ground state (16 atoms, 3×3×3 k-mesh): 14 min on 32 vCPUs (Intel Xeon).", "r²SCAN DFPT permittivity and Born charges with their ground state (16 atoms, 3×3×3 k-mesh): 2.3 min on 16 vCPUs (Intel Xeon).", "r²SCAN DFPT permittivity and Born charges with their ground state (16 atoms, 48 k-points, 150-point k-mesh for the density and further k-points of its own for the field's response): 99 s on 16 vCPUs (Intel Xeon).", "Together these used 8.6 vCPU-hours."]}}